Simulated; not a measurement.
{"formula": "Ti3TaC", "space_group": "C2/m", "property": "relaxed structure and formation energy", "method": {"name": "r²SCAN", "program": "dft", "known_error": "On alloys and other crystals with few anions or none in our tests, it missed measured formation enthalpies by 0.05 eV per atom and volumes by 1.5% on average. Its competing phases and elements may have used any of our builds. Put on one zero, their energies agreed within 0.13 meV per atom in nine of ten, but about one magnetic run in fifty ended in another state."}, "notes": ["A learned potential took the relaxation's first steps, and DFT finished it. No distortion of lower symmetry was looked for, except any that an order of spins or orbitals brings, so the crystal may be unstable against one.", "The values with spin–orbit coupling rest on a further run, with no atom moved. All the others leave it out.", "The hull is built from a list of measured and predicted phases of these elements, in the same method. Most of those were relaxed by a learned potential and then loosely by DFT, which in a few left the potential's cell as it was.", "In our tests the cohesive energies of 22 transition metals missed by 0.4 eV per atom on average, and a compound carries its elements' errors in proportion.", "The states at the Fermi level are averaged over about 0.1 eV.", "A label such as Ti1 counts that element's sites, in the structure's order.", "The formation energy is relative to ω-Ti (lower in r²SCAN than its usual form), bcc Ta and graphite.", "Our list of phases has no other structure of this formula, so none was compared."], "structure": {"cell": {"a": 9.69, "b": 4.247, "c": 8.147, "beta": 115.54}, "sites": [["Ti", "4i", 0.1126, 0, 0.1875], ["Ti", "4i", 0.1224, 0, 0.6755], ["Ti", "4i", 0.3649, 0, 0.0641], ["Ta", "4i", 0.3645, 0, 0.5468], ["C", "4i", 0.1251, 0, 0.9363]], "relaxed_in": "r²SCAN", "before_relaxation": {"source": "a calculated one from the Alexandria database", "space_group": "C2/m", "cell": {"a": 9.717, "b": 4.256, "c": 8.177, "beta": 115.6}, "sites": [["Ti", "4i", 0.1131, 0, 0.1875], ["Ti", "4i", 0.123, 0, 0.6762], ["Ti", "4i", 0.3646, 0, 0.0637], ["Ta", "4i", 0.3648, 0, 0.5474], ["C", "4i", 0.1247, 0, 0.9362]]}}, "values": {"formation_energy_eV_per_atom": -0.353, "energy_above_hull_meV_per_atom": 100, "cohesive_energy_eV_per_atom": 6.28, "band_gap_eV": 0.0, "states_at_fermi_level_per_eV_per_atom": 1.02, "unenhanced_sommerfeld_coefficient_mJ_per_K2_per_mol_of_atoms": 2.41, "density_g_per_cm3": 7.39, "volume_Å3_per_atom": 15.13, "magnetic_order": "none", "formation_energy_with_spin_orbit_eV_per_atom": -0.356, "band_gap_with_spin_orbit_eV": 0.0, "states_at_fermi_level_with_spin_orbit_per_eV_per_atom": 1.01, "dimensions_of_bonding": 3, "is_polar": false, "nearest_neighbours_Å": {"Ti–C": 2.08, "Ti–Ta": 2.83}, "neighbours": {"Ti1": "2 C at 2.08 and 2.10 Å (93° apart), 9 Ti at 2.89 to 3.14 Å and 3 Ta (1 at 2.89 and 2 at 2.97 Å)", "Ti2": "1 C at 2.11 Å, 7 Ti at 2.82 to 3.14 Å and 5 Ta (2 at 2.83, 1 at 2.95 and 2 at 3.10 Å)", "Ti3": "3 C (1 at 2.10 and 2 at 2.13 Å), 11 Ti at 2.92 to 3.21 Å and 1 Ta at 3.12 Å", "Ta": "9 Ti at 2.83 to 3.12 Å and 3 Ta (2 at 2.92 and 1 at 3.03 Å) [cuboctahedron]", "C": "6 Ti at 2.08 to 2.13 Å [CTi₆ octahedron]"}, "lowest_mixture_of_other_formulas": [{"formula": "Ti3C2", "space_group": "Fddd", "share_of_atoms": 0.5, "formation_energy_eV_per_atom": -0.903, "structure_is_from": "Alexandria"}, {"formula": "Ti", "share_of_atoms": 0.3}, {"formula": "Ta", "space_group": "P-42_1m", "share_of_atoms": 0.2, "formation_energy_eV_per_atom": -0.01, "lies_below_the_elements_reference": true, "structure_is_from": "the Materials Project"}], "energy_above_that_mixture_meV_per_atom": 100}, "notes_on_the_results": {"notes": ["Through its 2 C, Ti1 shares an edge with 1 Ti, and corners with 8 Ti (Ti–C–Ti 89 to 179°). Through its 1 C, Ti2 shares corners with 5 Ti (Ti–C–Ti 89 to 176°). Through its 3 C, Ti3 shares edges with 2 Ti, and corners with 11 Ti (Ti–C–Ti 89 to 179°). That count leaves out Ta.", "No lower state came from starting with parallel or opposed spins."]}, "run_times": {"relaxation_and_ground_state": ["The learned potential PET-MAD, first guess at the structure, which DFT may not use (10 atoms): 10 s on 4 vCPUs (Intel Xeon).", "r²SCAN single point, 18 runs: from 8 s (10 atoms, 240 k-points, light settings) to 59 s (10 atoms, 576 k-points) on 4 vCPUs, summing to 8.8 min.", "r²SCAN single point (10 atoms, 240 k-points, spin-polarised, light settings): 6 s on 16 vCPUs (AMD EPYC).", "r²SCAN relaxation (10 atoms, 240 k-points, 7 steps): 35 s on 4 vCPUs (Intel Xeon 6975P-C).", "r²SCAN single point with band energies (10 atoms, 288 k-points, bands at 414 k-points): 20 s on 4 vCPUs (AMD EPYC 9R45).", "r²SCAN single point with density of states (10 atoms, 144 k-points, 1,152-point k-mesh for the density of states): 22 s on 4 vCPUs (Intel Xeon 6975P-C).", "r²SCAN+SOC single point with density of states (10 atoms, 144 k-points, 1,152-point k-mesh for the density of states): 56 s on 16 vCPUs (AMD EPYC).", "Together these used 57 vCPU-minutes."]}}